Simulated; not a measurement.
{"formula": "Au8In3Ga2", "space_group": "C2/m", "property": "electric field gradients and quadrupole couplings", "method": {"name": "r²SCAN", "program": "dft", "known_error": "These runs use's own PAW data, which differ from the ground state's."}, "notes": ["The gradients are for atoms at rest. Vzz is the tensor's principal value of largest size. A coupling is the size of eQVzz/h, for the isotope's tabulated quadrupole moment Q (Stone, IAEA, INDC(NDS)-0833, 2021). A site's number counts its element's sites in the structure's order.", "Spin–orbit coupling is left out, which can move the gradients at and beside Au and In. In our tests it moved some heavy elements' by next to nothing, and Bi's in Bi₂Se₃ by over half."], "caution": "Some of these results are doubtful; see the notes after them.", "values": {"sites": {"Au1": {"Vzz_1e21_V_per_m2": 11.3, "asymmetry": 0.46, "Vzz_axis": "at 58° to its shortest bond (to Ga)", "isotope": "197Au", "quadrupole_coupling_size_MHz": 149, "highest_NQR_line_MHz": 77.2}, "Au2": {"Vzz_1e21_V_per_m2": -7.19, "asymmetry": 0.31, "Vzz_axis": "towards a neighbouring Ga", "isotope": "197Au", "quadrupole_coupling_size_MHz": 95.1, "highest_NQR_line_MHz": 48.3}, "Au3": {"Vzz_1e21_V_per_m2": 17.3, "asymmetry": 0.31, "Vzz_axis": "at 76° to its shortest bond (to Ga)", "isotope": "197Au", "quadrupole_coupling_size_MHz": 229, "highest_NQR_line_MHz": 116}, "In1": {"Vzz_1e21_V_per_m2": 16.7, "asymmetry": 0.33, "isotope": "115In", "quadrupole_coupling_size_MHz": 312, "highest_NQR_line_MHz": 51.6}, "In2": {"Vzz_1e21_V_per_m2": 19.5, "asymmetry": 0.24, "isotope": "115In", "quadrupole_coupling_size_MHz": 364, "highest_NQR_line_MHz": 60.3}, "Ga": {"Vzz_1e21_V_per_m2": 3.08, "asymmetry": 0.47, "isotope": "69Ga", "quadrupole_coupling_size_MHz": 12.7, "highest_NQR_line_MHz": 6.6}}}, "structure": {"cell": {"a": 10.74, "b": 8.766, "c": 5.624, "beta": 101.24}, "sites": [["Au", "4i", 0.1906, 0, 0.5791], ["Au", "4i", 0.464, 0, 0.7318], ["Au", "8j", 0.1809, 0.2291, 0.1908], ["In", "2a", 0, 0, 0], ["In", "4h", 0, 0.2241, 0.5], ["Ga", "4i", 0.3024, 0, 0.0537]], "relaxed_in": "r²SCAN", "starting_structure": "a calculated one from the Alexandria database"}, "ground_state": {"method": "r²SCAN", "program": "dft", "energy_above_hull_meV_per_atom": 54, "magnetic_order": "none"}, "notes_on_the_results": {"notes": ["By Löwdin's projections in the DFT code, Au1's d orbitals hold 9.69 electrons, and dxy + dx²−y² − (dxz + dyz)/2 − dz² is −0.03, with z along the axis of Vzz; Au2's d orbitals hold 9.66 electrons, and dxy + dx²−y² − (dxz + dyz)/2 − dz² is +0.03, with z along the axis of Vzz; Au3's d orbitals hold 9.67 electrons, and dxy + dx²−y² − (dxz + dyz)/2 − dz² is −0.07, with z along the axis of Vzz. These counts move charge from anions to cations, so they compare only between sites with like neighbours, and to about 0.03 electron. A positive imbalance makes Vzz more positive, but uneven p orbitals, which aren't counted, often outweigh it.", "The gradient at Au1, Au2 and Au3 is less sure than the known error says. Those of linear gold(I) were 11 to 38% too small, and those of square-planar gold(III) up to 1.9 mm/s off, most of all where the measured one is near zero.", "At In1, In2 and Ga, a coarser mesh of k-points may change the gradient by up to a quarter, or by 0.04 × 10²¹ V/m² where it is small."]}, "run_times": {"this_property": ["r²SCAN single point with electric field gradients (13 atoms, 768 k-points): 39 s on 16 vCPUs (Intel Xeon).", "r²SCAN single point with electric field gradients on a coarser k-mesh as a check (13 atoms, 384 k-points): 2.6 min on 4 vCPUs (Intel Xeon).", "r²SCAN single point (13 atoms, 384 k-points): 31 s on 16 vCPUs (Intel Xeon).", "Together these used 29 vCPU-minutes."]}}